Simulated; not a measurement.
{"formula": "Mn(C4H3O2N2)2·2H2O", "space_group": "P2_1/c", "property": "a calculation that gave no result", "of": {"calculation": "magnetocrystalline anisotropy", "settings": {"functional": "r2SCAN", "self-consistent": false}}, "method": {"name": "magnetocrystalline anisotropy, for the crystal as relaxed in r²SCAN+rVV10", "program": "dft"}, "notes": ["The remaining notes are on the crystal's structure and ground state.", "Without a U, the gap in r²SCAN+rVV10 of a compound with moments on an open d shell can be several times too narrow.", "r²SCAN+rVV10 can choose the wrong magnetic order, or give one to a crystal that really has none."], "caution": "The crystal's structure or ground state is in some doubt; see the notes after the results.", "structure": {"cell": {"a": 5.046, "b": 11.635, "c": 9.096, "beta": 98.35}, "sites": [["Mn", "2a", 0, 0, 0], ["C", "4e", 0.0169, 0.2482, 0.9105], ["C", "4e", 0.0582, 0.6357, 0.0871], ["C", "4e", 0.2166, 0.1904, 0.8311], ["C", "4e", 0.2404, 0.6319, 0.988], ["O", "4e", 0.2424, 0.0822, 0.8513], ["O", "4e", 0.3096, 0.0255, 0.1899], ["O", "4e", 0.3488, 0.2508, 0.2527], ["N", "4e", 0.1134, 0.6857, 0.4985], ["N", "4e", 0.2669, 0.7395, 0.9384], ["H", "4e", -0.0084, 0.5652, 0.1492], ["H", "4e", 0.3381, 0.1062, 0.221], ["H", "4e", 0.3484, 0.5624, 0.9456], ["H", "4e", 0.3882, 0.7386, 0.362], ["H", "4e", 0.4834, 0.5124, 0.6844]], "relaxed_in": "r²SCAN+rVV10", "starting_structure": "a measured one from the Crystallography Open Database"}, "ground_state": {"method": "r²SCAN+rVV10", "program": "dft", "energy_above_hull_meV_per_atom": 177, "magnetic_order": "antiferromagnetic", "kind_of_order_is_decided_in_this_method": false}, "notes_on_the_results": {"notes": ["The anisotropy is not settled, since second variation comes out unstable, and self-consistent runs alone aren't made for an order of so low a symmetry. The finest k-mesh has 20 points, with a smearing of 0.05 eV. An unstable response may be the method's fault, or the calculated collinear order may be no minimum.", "The remaining notes are on the crystal's structure and ground state.", "Its volume ends 7% smaller than in the measured structure from which it began. The calculation leaves out thermal and zero-point expansion.", "The magnetic order is undecided, since the lowest states are too close to rank with confidence.", "The gap depends on the order: in r²SCAN+rVV10 and on the same k-points, another state, with a net moment of 5.0 μB per formula unit, has a gap that is 0.07 eV narrower."]}, "run_times": {"this_calculation": ["r²SCAN single point with force-theorem magnetic anisotropy, stopped by an error, 3 runs (58 atoms, 20 k-points, spin-polarised): 72 s to 2.1 min each on 16 vCPUs (Intel Xeon), summing to 4.6 min.", "r²SCAN single point (58 atoms, 20 k-points, spin-polarised): 32 s on 16 vCPUs (Intel Xeon).", "pymatgen, Ewald sums of magnetic dipoles: 1 s on 4 vCPUs (AMD EPYC).", "Together these used 83 vCPU-minutes."]}}